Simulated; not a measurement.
{"formula": "MnCoAs2", "space_group": "P-3m1", "property": "relaxed structure and formation energy", "method": {"name": "r²SCAN", "program": "dft", "known_error": "On magnetic metals in our tests, it missed measured formation enthalpies by 0.08 eV per atom and volumes by 2% on average. Its competing phases and elements may have used any of our builds. Put on one zero, their energies agreed within 0.13 meV per atom in nine of ten, but about one magnetic run in fifty ended in another state."}, "notes": ["A learned potential took the relaxation's first steps, and DFT finished it. No distortion of lower symmetry was looked for, except any that an order of spins or orbitals brings, so the crystal may be unstable against one.", "The hull is built from a list of measured and predicted phases of these elements, in the same method. Most of those were relaxed by a learned potential and then loosely by DFT, which in a few left the potential's cell as it was.", "In our tests the cohesive energies of 22 transition metals missed by 0.4 eV per atom on average, and a compound carries its elements' errors in proportion.", "The states at the Fermi level are averaged over about 0.1 eV.", "r²SCAN puts the magnetic metals Cr, Fe and Co too low in energy beside many of their compounds, so one that has been made can seem unstable, most of all where that element is among its competing phases. In our tests, the formation energies of CoSb, Co₂P, Zr₂Co, HfCo₂, FeGe, FeSi and Cr₃Si lay about 0.1 to 0.2 eV per atom above measured ones, but those of Pt's alloys with Cr or Fe (CrPt₃, FePt, FePt₃ and Fe₃Pt) lay about as far below.", "r²SCAN can give a metal moments that are too large, or that the real one lacks, and can choose the wrong order."], "caution": "Some of these results are doubtful; see the notes after them.", "structure": {"cell": {"a": 3.702, "c": 5.206}, "sites": [["Mn", "1a", 0, 0, 0], ["Co", "1b", 0, 0, 0.5], ["As", "2d", "1/3", "2/3", 0.2851]], "relaxed_in": "r²SCAN", "before_relaxation": {"source": "a calculated one from the Open Quantum Materials Database", "space_group": "P2_1/m", "cell": {"a": 5.338, "b": 3.423, "c": 5.971, "beta": 90.36}, "sites": [["Mn", "2e", 0.0025, 0.25, 0.1951], ["Co", "2e", 0.5025, 0.25, 0.2954], ["As", "2e", 0.2008, 0.25, 0.5794], ["As", "2e", 0.6984, 0.25, 0.9142]]}}, "values": {"formation_energy_eV_per_atom": -0.337, "energy_above_hull_meV_per_atom": 3, "cohesive_energy_eV_per_atom": 3.76, "band_gap_eV": 0.0, "states_at_fermi_level_per_eV_per_atom": 0.32, "unenhanced_sommerfeld_coefficient_mJ_per_K2_per_mol_of_atoms": 0.74, "density_g_per_cm3": 7.09, "volume_Å3_per_atom": 15.45, "magnetic_order": "ferromagnetic", "kind_of_order_is_decided_in_this_method": true, "net_moment_μB_per_formula_unit": 4.28, "dimensions_of_bonding": 3, "is_polar": false, "nearest_neighbours_Å": {"Co–As": 2.41, "Mn–As": 2.6}, "neighbours": {"Mn": "6 As at 2.60 Å and 2 Co at 2.60 Å [MnAs₆ octahedron]", "Co": "6 As at 2.41 Å and 2 Mn at 2.60 Å [CoAs₆ octahedron, angles 80 to 100°]", "As": "3 Co at 2.41 Å and 3 Mn at 2.60 Å"}, "shortest_distances_of_other_pairs_Å": {"Mn–Mn": 3.7, "Co–Co": 3.7}, "lowest_mixture_of_other_formulas": [{"formula": "CoAs2", "space_group": "P2_1/c", "share_of_atoms": 0.375, "formation_energy_eV_per_atom": -0.277, "structure_is_from": "the Materials Project"}, {"formula": "MnCoAs", "space_group": "P4/nmm", "share_of_atoms": 0.375, "formation_energy_eV_per_atom": -0.332, "structure_is_by_analogy": true}, {"formula": "MnAs", "space_group": "P6_3/mmc", "share_of_atoms": 0.25, "formation_energy_eV_per_atom": -0.446, "structure_is_from": "the Materials Project"}], "energy_above_that_mixture_meV_per_atom": 3}, "notes_on_the_results": {"notes": ["The crystal's relaxation moved far from the starting structure.", "The crystal's relaxation began in space group P2_1/m with 8 atoms in the primitive cell, and ended within 0.03 Å of the higher symmetry of space group P-3m1.", "Through its 6 As, Mn shares faces with 2 Co, edges with 6 Mn, and corners with 12 Co. Through its 6 As, Co shares faces with 2 Mn, edges with 6 Co, and corners with 12 Mn.", "The formation energy is relative to antiferromagnetic δ-Mn (lower in r²SCAN than its usual form), ferromagnetic fcc Co (lower in r²SCAN than its usual form) and black As (not its usual form).", "Another structure of this formula, one built by analogy with a form of MnCoP₂, in space group Pmc2_1, lies 81 meV per atom above the crystal."]}, "run_times": {"relaxation_and_ground_state": ["The learned potential PET-OMat, first guess at the structure, which DFT may not use (8 atoms): 11 s on 4 vCPUs (AMD EPYC).", "r²SCAN single point (8 atoms, 90 k-points, spin-polarised): 12 s on 4 vCPUs (AMD EPYC).", "r²SCAN single point, 29 runs (spin-polarised): from 8 s (8 atoms, 336 k-points, light settings) to 67 s (16 atoms, 6×6×6 k-mesh, light settings) on 16 vCPUs (AMD EPYC), summing to 8.3 min.", "r²SCAN relaxation, 7 runs (spin-polarised): from 18 s (8 atoms, 280 k-points, 6 steps) to 47 s (16 atoms, 150 k-points, 6 steps) on 16 vCPUs (AMD EPYC), summing to 4.0 min.", "r²SCAN single point (8 atoms, 400 k-points, spin-polarised, light settings): 61 s on 16 vCPUs (AMD EPYC).", "r²SCAN single point with band energies (4 atoms, 3,456 k-points, bands at 882 k-points, spin-polarised): 39 s on 16 vCPUs (AMD EPYC).", "Together these used 3.7 vCPU-hours."]}}